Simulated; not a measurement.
{"formula": "CsGdS4", "space_group": "P4/nbm", "property": "electric field gradients and quadrupole couplings", "method": {"name": "r²SCAN+rVV10", "program": "dft", "known_error": "In our tests on 74 crystals, none a known magnet or with a U, 83 quadrupole couplings lay typically 10% from the measured ones, but small ones can be far off, and in four salts with nearly degenerate d orbitals Fe's Mössbauer splittings were mostly 1.6 to 3 times too large."}, "notes": ["The gradients are for atoms at rest. Vzz is the tensor's principal value of largest size. A coupling is the size of eQVzz/h, for the isotope's tabulated quadrupole moment Q (Stone, IAEA, INDC(NDS)-0833, 2021).", "Spin–orbit coupling is left out, which can move the gradients at and beside Gd. In our tests it moved some heavy elements' by next to nothing, and Bi's in Bi₂Se₃ by over half.", "The gradient at Gd is less sure than the known error says: in our tests on three metals, Gd's was 0.4 to 1.6 times the measured one.", "The gradients are those of the magnetic state, whose order, uneven filling of the orbitals or slight distortion can give a site a gradient or an asymmetry that the structure's symmetry forbids. Where it makes a site's atoms differ, the largest is given. An NQR line leaves out the hyperfine field of that order, which would split it.", "The remaining notes are on the crystal's structure and ground state.", "The gap in r²SCAN+rVV10 is typically 20 to 30% too narrow, by our tests.", "r²SCAN+rVV10 can choose the wrong magnetic order, or give one to a crystal that really has none."], "values": {"sites": {"Cs": {"Vzz_1e21_V_per_m2": -12.8, "asymmetry": 0.0, "isotope": "133Cs", "quadrupole_coupling_size_MHz": 1.06, "highest_NQR_line_MHz": 0.228}, "Gd": {"Vzz_1e21_V_per_m2": 3.77, "asymmetry": 0.0, "isotope": "155Gd", "quadrupole_coupling_size_MHz": 116, "highest_NQR_line_MHz": 58.0}, "S": {"Vzz_1e21_V_per_m2": 25.7, "asymmetry": 0.05, "Vzz_axis": "at right angles to c (towards a neighbouring S)", "isotope": "33S", "quadrupole_coupling_size_MHz": 43.1, "highest_NQR_line_MHz": 21.5}}}, "structure": {"origin_choice": 2, "cell": {"a": 5.98, "c": 8.596}, "sites": [["Cs", "2a", 0.25, 0.25, 0], ["Gd", "2b", 0.25, 0.25, 0.5], ["S", "8m", 0.1256, 0.8744, 0.3103]], "relaxed_in": "r²SCAN+rVV10", "starting_structure": "a calculated one, made by putting other elements into a structure from the Materials Project or the Crystallography Open Database and relaxing it with the learned potential PET-OMat"}, "ground_state": {"method": "r²SCAN+rVV10", "program": "dft", "energy_above_hull_meV_per_atom": 6, "magnetic_order": "antiferromagnetic"}, "notes_on_the_results": {"notes": ["Among the atoms of S, Vzz lies along 2 different directions.", "By Löwdin's projections, S's p orbital along the axis of Vzz holds 1.05 electrons, and the two across it 1.70 each on average. These counts move charge from anions to cations, so they compare only between sites with like neighbours, and to about 0.03 electron. In our tests such counts followed large changes of a gradient, but not always those of about 10%."]}, "run_times": {"this_property": ["r²SCAN+rVV10 single point with electric field gradients (12 atoms, 150 k-points, spin-polarised): 49 s on 16 vCPUs (Intel Xeon).", "r²SCAN+rVV10 single point (12 atoms, 150 k-points, spin-polarised): 44 s on 16 vCPUs (Intel Xeon).", "Together these used 25 vCPU-minutes."]}}